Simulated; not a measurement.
{"formula": "Rb3Sb2Br9", "space_group": "P-3m1", "property": "relaxed structure and ground state", "method": {"name": "revPBE+D3", "program": "dft", "in_general": "The crystal is relaxed with density functional theory in a plane-wave PAW code, using revPBE+D3, with spin. That is revPBE, a GGA functional, with the D3(BJ) correction for dispersion forces. DFT starts from a learned potential's guess (PET-MAD or PET-OMat) where that lies near the starting structure, and from the starting structure too where the guess goes far. A few collinear magnetic orders are tried wherever a moment survives, and the relaxation keeps the starting symmetry unless such an order lowers it. All this is at 0 K, for perfectly ordered crystals, without zero-point energy, spin–orbit coupling or a Hubbard U."}, "structure": {"cell": {"a": 7.827, "c": 9.685}, "sites": [["Rb", "1a", 0, 0, 0], ["Rb", "2d", "1/3", "2/3", 0.3309], ["Sb", "2d", "1/3", "2/3", 0.8091], ["Br", "3e", 0.5, 0, 0], ["Br", "6i", 0.1664, 0.8336, 0.6602]], "relaxed_in": "revPBE+D3", "starting_structure": "a calculated one from the Materials Project", "before_relaxation": {"space_group": "P-3m1", "cell": {"a": 7.853, "c": 9.705}, "sites": [["Rb", "1a", 0, 0, 0], ["Rb", "2d", "1/3", "2/3", 0.3326], ["Sb", "2d", "1/3", "2/3", 0.8093], ["Br", "3e", 0.5, 0, 0], ["Br", "6i", 0.1687, 0.8313, 0.6597]]}}, "values": {"volume_Å3_per_atom": 36.7, "density_g_per_cm3": 3.94, "formation_energy_eV_per_atom": -1.176, "band_gap_eV": 1.87, "least_direct_gap_eV": 1.87, "magnetic_order": "none"}, "notes_on_the_results": {"notes": ["Relaxed Rb₃Sb₂Br₉: space group P-3m1, 14 atoms in the primitive cell, 36.70 Å³ per atom, 3.94 g/cm³", "Neighbours: Rb1 has 12 Br (6 at 3.91 and 6 at 3.99 Å) [RbBr₁₂ cuboctahedron]. Rb2 has 12 Br (9 at 3.91 and 3 at 3.92 Å) [RbBr₁₂ cuboctahedron]. Sb has 6 Br (3 at 2.68 and 3 at 2.92 Å) [SbBr₆ octahedron, angles 84 to 94°]. Br1 has 2 Sb at 2.92 Å (180° apart) and 4 Rb (2 at 3.91 and 2 at 3.92 Å). Br2 has 1 Sb at 2.68 Å and 4 Rb (3 at 3.91 and 1 at 3.99 Å).", "Formation energy: −1.176 eV per atom, from bcc Rb (space group Im-3m), rhombohedral Sb (space group R-3m) and solid Br₂ (space group Cmce).", "Magnetism: no moments survive from a start with parallel spins.", "Band gap (revPBE+D3): 1.87 eV, direct, at Γ."]}, "run_times": {"this_calculation": ["revPBE+D3 single point (14 atoms, 18 k-points, spin-polarised): 17 s on 4 vCPUs (Intel Xeon).", "revPBE+D3 relaxation (14 atoms, 18 k-points, 6 steps): 17 s on 4 vCPUs (Intel Xeon).", "revPBE+D3 relaxation (14 atoms, 100 k-points, 2 steps): 4 s on 16 vCPUs (AMD EPYC).", "revPBE+D3 single point with band energies, 3 runs (14 atoms, 18 k-points): from 10 s (bands at 12 k-points) to 27 s (bands at 44 k-points) on 4 vCPUs (Intel Xeon), summing to 52 s.", "s-dftd3, D3 dispersion energies at several volumes (14 atoms): 1 s on 4 vCPUs (AMD EPYC).", "Together these used 6.9 vCPU-minutes."]}}